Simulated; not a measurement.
{"formula": "CaYMn2O6", "space_group": "Pmn2_1", "property": "magnetic ground state among collinear orders", "method": {"name": "r²SCAN+U (U = 1.7 eV on Mn)", "program": "dft", "known_error": "On oxides and halides with a U in our tests, it told rightly whether a magnet has a net moment or is an antiferromagnet in 158 of 184, missed measured ordered moments by 0.3 μB on average, and gave an order to 10 of 11 that really have none. Its competing phases and elements may have used any of our builds. Put on one zero, their energies agreed within 0.13 meV per atom in nine of ten, but about one magnetic run in fifty ended in another state."}, "notes": ["The moments are spins alone, and a site's is that within a sphere whose radius is about 0.4 of its atom's shortest bond.", "The polarisation is averaged over about 0.1 eV."], "caution": "Some of these results are doubtful; see the notes after them.", "values": {"magnetic_order": "ferromagnetic", "kind_of_order_is_decided_in_this_method": true, "net_moment_μB_per_formula_unit": 7.0, "magnetisation_T": 0.76, "site_moments_μB": {"Mn": 3.11}, "spin_polarisation_at_fermi_level_percent": 100, "whole_band_gap_of_the_insulating_spin_eV": 3.69, "list_of_orders": [{"order": "parallel spins", "energy_meV_per_magnetic_atom": 0}, {"order": "spins opposed in half of the Mn–Mn pairs at 3.74 Å, none at 3.77 Å, none at 3.83 Å and none at 5.46 Å", "energy_meV_per_magnetic_atom": 25}, {"order": "spins opposed in all of the Mn–Mn pairs at 3.74 Å, none at 3.77 Å, none at 3.83 Å and none at 5.46 Å", "energy_meV_per_magnetic_atom": 38}, {"order": "spins opposed in none of the Mn–Mn pairs at 3.74 Å, half at 3.77 Å, half at 3.83 Å and all at 5.46 Å", "energy_meV_per_magnetic_atom": 70}, {"order": "spins opposed in all of the Mn–Mn pairs at 3.74 Å, all at 3.77 Å, all at 3.83 Å and none at 5.46 Å", "energy_meV_per_magnetic_atom": 279}]}, "structure": {"cell": {"a": 7.469, "b": 5.467, "c": 5.291}, "sites": [["Ca", "2a", 0, 0.1992, 0], ["Y", "2a", 0, 0.6884, 0.4744], ["Mn", "4b", 0.25, 0.2459, 0.4887], ["O", "2a", 0, 0.2776, 0.5707], ["O", "2a", 0, 0.7734, 0.8932], ["O", "4b", 0.2022, 0.9499, 0.2901], ["O", "4b", 0.2062, 0.4605, 0.1988]], "relaxed_in": "r²SCAN+U (U = 1.7 eV on Mn)", "starting_structure": "a calculated one from the Materials Project"}, "ground_state": {"method": "r²SCAN+U", "program": "dft", "energy_above_hull_meV_per_atom": 0}, "notes_on_the_results": {"notes": ["By their coarse meshes of k-points, the list's energies can be several meV off.", "The crystal's relaxation began in space group Pc with 20 atoms in the primitive cell, and ended within 0.03 Å of the higher symmetry of space group Pmn2_1.", "The pairs that O bridges at over 140° are Mn–O–Mn at 3.73 to 3.84 Å (149 to 154°).", "This is the lowest state found from 19 collinear starts. The list's distances and energies, per Mn, are from rougher runs with fewer k-points, on the structure relaxed from parallel spins. With the two compared states relaxed and with the full k-points, the best other state of short period (spins opposed in all of the pairs at 3.74 Å, none at 3.77 Å, none at 3.83 Å and none at 5.46 Å) lies 29 meV per Mn higher. An order that turns over less often, as with two layers up and two down, or unevenly, as with one spin in four, lies closer to parallel spins, at +24 meV per Mn with the full k-points, but isn't counted as the best other state. The list leaves out further states, from +78 up.", "The electrons with a U may settle in several states, and this is the lowest that a search found in this cell.", "It is a half-metal, with its gap in the minority spin.", "The crystal comes out as a metal with its U, which suits insulators: a U favours moments, and an order of charges or orbitals that would open a gap can be missed."]}}